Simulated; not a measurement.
{"formula": "MgCo6As2P2", "space_group": "Amm2", "property": "magnetic ground state among collinear orders", "method": {"name": "r²SCAN", "program": "dft", "known_error": "On metals of V to Ni other than oxides and halides in our tests, it told rightly whether a magnet has a net moment or is an antiferromagnet in 82 of 96, made strong magnets' net moments 14% too large on average, and gave moments to 13 of 22 that have no magnetic order. Its competing phases and elements may have used any of our builds. Put on one zero, their energies agreed within 0.13 meV per atom in nine of ten, but about one magnetic run in fifty ended in another state."}, "notes": ["The moments are spins alone, and a site's is that within a sphere whose radius is about 0.4 of its atom's shortest bond.", "A label such as Co1 counts that element's sites, in the structure's order.", "r²SCAN puts the magnetic metals Cr, Fe and Co too low in energy beside many of their compounds, so one that has been made can seem unstable, most of all where that element is among its competing phases.", "Plain r²SCAN's moments in the antiferromagnetic metals that we tested were about right where the measured ones are large, but 1 to 2 μB too high where those are about 2 μB or less. Plain r²SCAN also gives moments, small or large, to many metals that have no magnetic order."], "caution": "Some of these results are doubtful; see the notes after them.", "structure": {"cell": {"a": 3.417, "b": 6.6, "c": 11.649}, "sites": [["Mg", "2a", 0, 0, 0], ["Co", "2a", 0, 0, 0.4563], ["Co", "2b", 0.5, 0, 0.7764], ["Co", "4d", 0, 0.1948, 0.2466], ["Co", "4e", 0.5, 0.2016, 0.5907], ["As", "4e", 0.5, 0.2282, 0.3952], ["P", "2a", 0, 0, 0.6512], ["P", "2b", 0.5, 0, 0.1738]], "relaxed_in": "r²SCAN", "starting_structure": "a calculated one from the Open Quantum Materials Database"}, "values": {"magnetic_order": "antiferromagnetic", "kind_of_order_is_decided_in_this_method": false, "net_moment_μB_per_formula_unit": 0.0, "site_moments_μB": {"Co1": [0.71, -0.71], "Co2": [0.48, -0.48], "Co3": [0.63, -0.63], "Co4": [0.44, -0.44]}, "list_of_orders": [{"order": "the ground state's order (spins opposed in none of the Co3–Co3 pairs at 2.56 Å, none of the Co3–Co4 pairs at 2.59 Å, all of the Co1–Co3 pairs at 2.75 Å and none of the Co1–Co1 pairs at 3.41 Å)", "energy_meV_per_magnetic_atom": 0.0}, {"order": "parallel spins", "energy_meV_per_magnetic_atom": 0}, {"order": "spins opposed in none of the Co3–Co3 pairs at 2.56 Å, none of the Co1–Co3 pairs at 2.75 Å and all of the Co1–Co1 pairs at 3.41 Å (0.7 μB on only half of the Co)", "energy_meV_per_magnetic_atom": 4.0}]}, "ground_state": {"method": "r²SCAN", "program": "dft", "energy_above_hull_meV_per_atom": 48}, "notes_on_the_results": {"notes": ["By their coarse meshes of k-points, the list's energies can be several meV off.", "The magnetic order is undecided, since the lowest states are too close to rank with confidence. One of them has a net moment of 2.5 μB per formula unit, and the values are for another. Spins are parallel out to 2.67 Å, and opposed in all of the Co1–Co3 pairs at 2.76 Å and in none of the Co1–Co1 pairs at 3.42 Å. The spins form (001) layers 1.6 to 2.3 Å apart, three up and three down.", "This is the lowest state found from 26 collinear starts. The list's distances and energies, per Co, are from rougher runs with fewer k-points, on the structure relaxed from parallel spins. With the two compared states relaxed and with the full k-points, this state lies 0.8 meV per Co below parallel spins. The list leaves out further states, from +7.8 up."]}}